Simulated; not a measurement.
{"formula": "LaCu3Ru4O12", "space_group": "Im-3", "property": "pair of antisites", "of": {"defect": "Cu and Ru on each other's sites", "charge": 0}, "method": {"name": "r²SCAN supercell, relaxed in a fixed cell", "program": "dft", "known_error": "It wasn't checked against measurement; in our tests larger cells changed it by up to 0.52 eV, and may change it by more where the two atoms aren't neighbours or leave their sites."}, "notes": ["Two nearby atoms of unlike elements, from among Cu, La and Ru, were exchanged in a ferrimagnetic supercell of 80 atoms that repeats every 10.6 Å, and all atoms were relaxed in the fixed cell.", "The remaining notes are on the crystal's structure and ground state.", "r²SCAN binds monovalent Cu in oxides too weakly against divalent Cu and the metal, by about 0.1 eV for each Cu atom in our test against measurement. So it makes Cu₂O unstable against CuO and Cu, though the real one is stable.", "Without a U, r²SCAN can turn an insulating oxide or halide with moments into a metal.", "r²SCAN can give a metal moments that are too large, or that the real one lacks, and can choose the wrong order."], "caution": "The crystal's structure or ground state is in some doubt; see the notes after the results.", "structure": {"cell": {"a": 7.471}, "sites": [["La", "2a", 0, 0, 0], ["Cu", "6b", 0, 0.5, 0.5], ["Ru", "8c", 0.25, 0.25, 0.25], ["O", "24g", 0, 0.1727, 0.3084]], "relaxed_in": "r²SCAN", "starting_structure": "a calculated one from the Materials Project"}, "values": {"energy_to_exchange_two_nearby_atoms_eV": 1.48}, "ground_state": {"method": "r²SCAN", "program": "dft", "energy_above_hull_meV_per_atom": 9, "magnetic_order": "ferrimagnetic"}, "notes_on_the_results": {"notes": ["The cheapest pair is Cu–Ru (3.23 Å), whose exchange takes 1.48 eV.", "The mean distance to the atoms that were nearest to each site goes from 1.93 to 1.97 Å with Ru on Cu's site (4 O) and from 2.00 to 2.06 Å with Cu on Ru's site (6 O).", "The exchanged atoms' moments: Ru −1.6 μB, against +0.8 on its own site; Cu +0.5 μB, against −0.4 on its own site. Each is counted in a sphere whose size follows the atom's shortest bond, so part of a change can come from that. It changes the crystal's net moment by −2.00 μB.", "A learned potential (PET-OMat) gave DFT its first guess, and found no other low minimum by pushing the atoms around this pair, leaving aside any in which it goes back. Further pairs were relaxed only with that potential, which puts Cu–La (3.74 Å) and La–Ru (3.23 Å) higher, though it can misrank them.", "The remaining notes are on the crystal's structure and ground state.", "The ground state leaves out spin–orbit coupling, which is strong on Ru, and can change or remove the moments, and with them the order and any gap."]}, "run_times": {"this_property": ["The learned potential PET-OMat, relaxations of a supercell with an antisite pair (80 atoms, 3 defect positions): 44 s on 16 vCPUs (AMD EPYC).", "r²SCAN relaxation in a fixed cell, 3 runs (80 atoms, 3×3×3 k-mesh, spin-polarised): from 3.0 min (4 steps) to 4.5 min (5 steps) on 16 vCPUs (AMD EPYC), summing to 11 min.", "r²SCAN single point, 3 runs (spin-polarised): from 17 s (20 atoms, 864 k-points) to 3.6 min (80 atoms, 3×3×3 k-mesh) on 16 vCPUs (AMD EPYC), summing to 6.8 min.", "r²SCAN single point (20 atoms, 108 k-points, spin-polarised): 14 s on 4 vCPUs (AMD EPYC).", "r²SCAN single point (80 atoms, 6×6×6 k-mesh, spin-polarised): 10 min on 32 vCPUs (AMD EPYC).", "Together these used 10 vCPU-hours.", "Its runs, timed or not, include those on the perfect crystal."]}}